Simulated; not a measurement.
{"formula": "Mn3O4", "space_group": "I4_1/amd", "property": "the elastic constants, and the bulk, shear and Young's moduli, in a hybrid", "method": {"name": "small strains in a hybrid, starting from the crystal as relaxed in B3LYP", "program": "dft", "run_in": "B3LYP", "as_run": ["The DFT code strained the relaxed crystal in B3LYP. Its stresses aren't corrected for its coarse k-mesh, since r²SCAN may not hold this insulator's state."], "by_quantity": ["bulk modulus: B3LYP, Hill's mean"], "in_general": "The crystal is strained slightly along each independent direction, in the hybrid that relaxed it and its own magnetic order. Each cell's atoms are relaxed on a coarse k-mesh, and r²SCAN's change of stress on a fine one corrects for that, except in a magnetic or correlated insulator, or where a strain nearly closes r²SCAN's gap. The moduli are Hill's means at 0 K. The DFT code relaxes the crystal and each strained cell's atoms, and gives the stresses. Our own scripts combine them and fit the constants."}, "caution": "Some of these results are doubtful; see the notes after them.", "structure": {"origin_choice": 2, "cell": {"a": 5.789, "c": 9.639}, "sites": [["Mn", "4a", 0, 0.75, 0.125], ["Mn", "8d", 0, 0, 0.5], ["O", "16h", 0, 0.0298, 0.256]], "relaxed_in": "B3LYP", "starting_structure": "a measured one from the Crystallography Open Database"}, "values": {"bulk_modulus_in_GPa": 129, "shear_modulus_in_GPa": 54, "Young's_modulus_in_GPa": 143}, "notes_on_the_results": {"notes": ["The DFT code strained the relaxed crystal in B3LYP. Its stresses aren't corrected for its coarse k-mesh, since r²SCAN may not hold this insulator's state.", "Elastic constants in GPa (atoms relaxed under strains of about 1%, x along a and y in the plane of a and b, averaged over magnetic domains): C₁₁ = 280, C₁₂ = 78.6, C₁₃ = 90.2, C₃₃ = 141, C₄₄ = 56.6, C₆₆ = 31.9.", "A polycrystal, by Hill's mean: bulk modulus 129 GPa, shear modulus 54.2 GPa, Young's modulus 143 GPa, Poisson's ratio 0.32."]}, "run_times": {"this_calculation": ["B3LYP relaxation in a fixed cell for the elastic constants, 7 runs (14 atoms, 32 k-points, spin-polarised): from 4.0 min to 9.7 min (both of those: 6 steps) on 16 vCPUs (AMD EPYC), summing to 43 min."]}}